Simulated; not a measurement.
{"formula": "CsAg2YCl6", "space_group": "R3", "property": "effective masses", "method": {"name": "r²SCAN+rVV10 without spin–orbit coupling or phonons, as the bare bands' conductivity masses, averaged over each edge's carriers at 300 K", "program": "The DFT code and BoltzTraP2 26.3.1", "known_error": "In our tests against HSE06 with spin–orbit coupling, r²SCAN's mean masses were 8% off for the electrons of 12 semiconductors and 13% off for the holes of nine, which were mostly too light."}, "notes": ["A carrier's mass is the harmonic mean over directions.", "The distance to the next band is the least at one k-point, among the states within 0.1 eV of the edge.", "Coordinates of k are in the reciprocal axes of the conventional cell.", "The remaining notes are on the crystal's structure and ground state.", "r²SCAN+rVV10 puts Cu's and Ag's filled d levels too high, so such a compound's gap is typically 1 to 2 eV too narrow, and can close."], "values": {"electron_mass_mₑ": 0.43, "electron_masses_by_direction_mₑ": {"in the ab plane": 0.44, "along c": 0.42}, "electron_density_of_states_mass_mₑ": 0.42, "effective_density_of_conduction_states_at_300_K_per_cm3": 6.9e+18, "conduction_bottom_at": "Γ", "distance_to_the_next_conduction_band_eV": 1.02, "hole_mass_mₑ": 1.9, "hole_masses_by_direction_mₑ": {"in the ab plane": 2.5, "along c": 1.2}, "hole_density_of_states_mass_mₑ": 6.0, "effective_density_of_valence_states_at_300_K_per_cm3": 3.7e+20, "valence_top_at": "near k = (0, 0, 0.5)", "distance_to_the_next_valence_band_eV": 0.0}, "structure": {"cell": {"a": 7.016, "c": 19.463}, "sites": [["Cs", "3a", 0, 0, 0], ["Ag", "3a", 0, 0, 0.2057], ["Ag", "3a", 0, 0, 0.7327], ["Y", "3a", 0, 0, 0.5423], ["Cl", "9b", 0.0022, 0.3474, 0.1386], ["Cl", "9b", 0.136, 0.796, 0.2978]], "relaxed_in": "r²SCAN+rVV10", "starting_structure": "a calculated one from the Alexandria database"}, "ground_state": {"method": "r²SCAN+rVV10", "program": "dft", "energy_above_hull_meV_per_atom": 58, "magnetic_order": "none"}, "run_times": {"this_property": ["r²SCAN+rVV10 single point with band energies, 3 runs (10 atoms, 50 k-points): from 11 s (bands at 1 k-point) to 24 s (bands at 27 k-points) on 4 vCPUs (Intel Xeon), summing to 57 s.", "r²SCAN+rVV10 single point with band energies, 4 runs (10 atoms, 50 k-points): from 32 s (bands at 320 k-points) to 43 s (bands at 266 k-points) on 16 vCPUs (Intel Xeon), summing to 2.4 min.", "BoltzTraP2, band interpolation and Boltzmann transport (10 atoms, 3 bands, 584 irreducible k-points): 28 s on 4 vCPUs (AMD EPYC).", "Together these used 45 vCPU-minutes."]}}